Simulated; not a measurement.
{"formula": "ZrTiBr4", "space_group": "Cm", "property": "band gap", "method": {"name": "HSE06, without phonons or spin–orbit coupling", "program": "dft", "known_error": "In our tests on 44 magnetic insulators of 3d metals, HSE06 missed the measured gap, mostly an edge of absorption, by 0.7 eV on average, and was usually too wide."}, "notes": ["Whether the gap is direct is judged in the zone of the magnetic cell, which is twice as large as the crystal's primitive cell and folds its bands.", "HSE06 can hold up moments and open a false gap in a compound that is really a metal, as many with one d electron or a mixed valence are.", "The remaining notes are on the crystal's structure and ground state.", "r²SCAN+U+rVV10 can choose the wrong magnetic order, or give one to a crystal that really has none."], "values": {"band_gap_eV": 1.08, "gap_type": "indirect, but nearly direct", "least_direct_gap_eV": 1.1, "sizes_of_the_largest_moments_within_atomic_spheres_μB": {"Ti": 1.39}}, "structure": {"cell": {"a": 13.954, "b": 3.534, "c": 6.344, "beta": 101.8}, "sites": [["Zr", "2a", 0, 0, 0], ["Ti", "2a", 0.4925, 0, 0.603], ["Br", "2a", 0.1045, 0, 0.4298], ["Br", "2a", 0.3841, 0, 0.1723], ["Br", "2a", 0.6432, 0, 0.9446], ["Br", "2a", 0.8543, 0, 0.6495]], "relaxed_in": "r²SCAN+U+rVV10 (U = 1.4 eV on Ti)", "starting_structure": "a calculated one from the Alexandria database"}, "ground_state": {"method": "r²SCAN+U+rVV10", "program": "dft", "energy_above_hull_meV_per_atom": 88, "band_gap_eV": 0.79, "magnetic_order": "antiferromagnetic"}, "run_times": {"this_property": ["HSE06 single point with band energies, 2 runs (12 atoms, 3×3×3 k-mesh, bands at 11 k-points, spin-polarised): 74 to 75 s each on 16 vCPUs (Intel Xeon).", "PBEsol+U single point, 2 runs (12 atoms, 8 k-points, spin-polarised): 7 to 13 s each on 4 vCPUs (Intel Xeon).", "PBEsol+U search for the lowest filling of the orbitals (12 atoms, 8 k-points, spin-polarised, light settings): 25 s on 4 vCPUs (Intel Xeon).", "Together these used 43 vCPU-minutes."]}}